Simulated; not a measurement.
{"formula": "GeNb2O6", "space_group": "Cc", "property": "electric field gradients and quadrupole couplings", "method": {"name": "r²SCAN", "program": "dft", "known_error": "In our tests on 74 crystals, 83 quadrupole couplings of various elements lay typically 10% from the measured ones, and within 25% four times in five, though small ones can be far off."}, "notes": ["The gradients are for atoms at rest. Vzz is the tensor's principal value of largest size. A coupling is the size of eQVzz/h, for the isotope's tabulated quadrupole moment Q (Stone, IAEA, INDC(NDS)-0833, 2021). A site's number counts its element's sites in the structure's order.", "The remaining notes are on the crystal's structure and ground state.", "The gap in r²SCAN is typically 20 to 30% too narrow, by our tests."], "caution": "Some of these results are doubtful; see the notes after them.", "values": {"sites": {"Ge": {"Vzz_1e21_V_per_m2": -15.5, "asymmetry": 0.18, "isotope": "73Ge", "quadrupole_coupling_size_MHz": 73.5, "highest_NQR_line_MHz": 12.2}, "Nb1": {"Vzz_1e21_V_per_m2": 5.74, "asymmetry": 0.49, "Vzz_axis": "at 60° to its shortest bond (to O)", "isotope": "93Nb", "quadrupole_coupling_size_MHz": 44.4, "highest_NQR_line_MHz": 7.25}, "Nb2": {"Vzz_1e21_V_per_m2": -3.47, "asymmetry": 0.92, "Vzz_axis": "at 39° to its shortest bond (to O)", "isotope": "93Nb", "quadrupole_coupling_size_MHz": 26.9, "highest_NQR_line_MHz": 4.15}, "O1": {"Vzz_1e21_V_per_m2": -6.5, "asymmetry": 0.64, "isotope": "17O", "quadrupole_coupling_size_MHz": 4.03, "highest_NQR_line_MHz": 1.13}, "O2": {"Vzz_1e21_V_per_m2": 1.29, "asymmetry": 0.14, "isotope": "17O", "quadrupole_coupling_size_MHz": 0.801, "highest_NQR_line_MHz": 0.239}, "O3": {"Vzz_1e21_V_per_m2": -2.87, "asymmetry": 0.33, "isotope": "17O", "quadrupole_coupling_size_MHz": 1.78, "highest_NQR_line_MHz": 0.523}, "O4": {"Vzz_1e21_V_per_m2": -3.9, "asymmetry": 0.61, "isotope": "17O", "quadrupole_coupling_size_MHz": 2.41, "highest_NQR_line_MHz": 0.681}, "O5": {"Vzz_1e21_V_per_m2": 1.54, "asymmetry": 0.46, "isotope": "17O", "quadrupole_coupling_size_MHz": 0.956, "highest_NQR_line_MHz": 0.276}, "O6": {"Vzz_1e21_V_per_m2": 4.97, "asymmetry": 0.26, "isotope": "17O", "quadrupole_coupling_size_MHz": 3.07, "highest_NQR_line_MHz": 0.911}}}, "structure": {"cell": {"a": 16.863, "b": 4.877, "c": 5.574, "beta": 90}, "sites": [["Ge", "4a", 0, 0.1894, 0], ["Nb", "4a", 0.1627, 0.2457, 0.3804], ["Nb", "4a", 0.3255, 0.2567, 0.0233], ["O", "4a", 0.0599, 0.0771, 0.2945], ["O", "4a", 0.1321, 0.4588, 0.6308], ["O", "4a", 0.2084, 0.0611, 0.0457], ["O", "4a", 0.2714, 0.4372, 0.3423], ["O", "4a", 0.3483, 0.0415, 0.7599], ["O", "4a", 0.4214, 0.4251, 0.0756]], "relaxed_in": "r²SCAN", "starting_structure": "a guess, made by putting other elements into another crystal's structure, and relaxing or resizing it with learned potentials"}, "ground_state": {"method": "r²SCAN", "program": "dft", "energy_above_hull_meV_per_atom": 17, "magnetic_order": "none"}, "notes_on_the_results": {"notes": ["By Löwdin's projections, Nb1's d orbitals hold 2.99 electrons, and dxy + dx²−y² − (dxz + dyz)/2 − dz² is +0.08, with z along the axis of Vzz; Nb2's d orbitals hold 3.01 electrons, and dxy + dx²−y² − (dxz + dyz)/2 − dz² is −0.08, with z along the axis of Vzz. These counts move charge from anions to cations, so they compare only between sites with like neighbours, and to about 0.03 electron. A positive imbalance makes Vzz more positive, but uneven p orbitals, which aren't counted, often outweigh it.", "Where the asymmetry is near 1, Vzz's sign and axis say little."]}, "run_times": {"this_property": ["r²SCAN single point with electric field gradients (18 atoms, 192 k-points): 9 s on 16 vCPUs (AMD EPYC).", "r²SCAN single point (18 atoms, 192 k-points): 24 s on 16 vCPUs (Intel Xeon).", "Together these used 8.8 vCPU-minutes."]}}